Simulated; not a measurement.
{"formula": "Ag3Cl3F", "space_group": "Cmcm", "property": "band gap", "method": {"name": "HSE06, without phonons or spin–orbit coupling", "program": "dft", "known_error": "In our tests HSE06 left no gap in two magnets that are measured to have one of about 1 eV or more."}, "notes": ["The calculation keeps the crystal's symmetry, so it could miss a gap that needs orbitals or charges to order, or atoms to pair.", "The remaining notes are on the crystal's structure and ground state.", "Without a U, r²SCAN+rVV10 can turn an insulating oxide or halide with moments into a metal.", "r²SCAN+rVV10 can give a metal moments that are too large, or that the real one lacks, and can choose the wrong order."], "caution": "The crystal's structure or ground state is in some doubt; see the notes after the results.", "values": {"band_gap_eV": 0.0, "sizes_of_the_largest_moments_within_atomic_spheres_μB": {"Ag": 0.13}}, "structure": {"cell": {"a": 9.433, "b": 11.666, "c": 5.214}, "sites": [["Ag", "4c", 0, 0.1344, 0.25], ["Ag", "8g", 0.2254, 0.3771, 0.25], ["Cl", "4c", 0, 0.8819, 0.25], ["Cl", "8g", 0.2274, 0.6238, 0.25], ["F", "4c", 0, 0.3407, 0.25]], "relaxed_in": "r²SCAN+rVV10", "starting_structure": "a calculated one from the Alexandria database"}, "ground_state": {"method": "r²SCAN+rVV10", "program": "dft", "energy_above_hull_meV_per_atom": 23, "band_gap_eV": 0.0, "magnetic_order": "ferromagnetic", "kind_of_order_is_decided_in_this_method": false}, "notes_on_the_results": {"notes": ["Neither spin has a gap at the Fermi level in HSE06.", "The remaining notes are on the crystal's structure and ground state.", "The crystal's relaxation moved far from the starting structure.", "The crystal's strongest bonds, judged by their lengths, formed layers before its relaxation, and now form a three-dimensional network.", "The magnetic order is undecided, since a rougher run with opposed spins, which are slight within the atomic spheres, ended near or below parallel spins and wasn't followed up."]}, "run_times": {"this_property": ["HSE06 single point with band energies (14 atoms, 54 k-points, bands at 10 k-points, spin-polarised): 80 s on 16 vCPUs (AMD EPYC).", "PBEsol+U single point (14 atoms, 8 k-points, spin-polarised): 7 s on 4 vCPUs (Intel Xeon).", "HSE06 single point (14 atoms, 54 k-points, spin-polarised): 2.2 min on 16 vCPUs (Intel Xeon).", "Together these used 58 vCPU-minutes."]}}